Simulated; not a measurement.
{"formula": "Ba6PtO5", "space_group": "C2/m", "property": "spin–orbit splittings at the band edges", "method": {"name": "r²SCAN with spin–orbit coupling", "program": "dft", "known_error": "In our tests on 11 semiconductors with no atom heavier than tellurium, r²SCAN's split-off energies were typically 5% under the measured ones (in Carrier and Wei, arXiv:cond-mat/0403409), while its gaps are usually too narrow, and its spin splittings have had only one test against measurement (Sakano et al., arXiv:1205.3005)."}, "notes": ["The bands, and so the gap, were made self-consistent with spin–orbit coupling, with no atom moved.", "The crystal has an inversion, which with time reversal keeps every level twofold, so no band's spins are split.", "Coordinates of k are in the reciprocal axes of the conventional cell.", "The remaining notes are on the crystal's structure and ground state.", "In our tests on compounds of Rh, Ir, Pd, Pt or Au with oxygen or a halogen, the gap in r²SCAN was typically 30 to 50% narrower than HSE06's, which may itself be too wide."], "structure": {"cell": {"a": 6.993, "b": 12.107, "c": 6.947, "beta": 109.67}, "sites": [["Ba", "4i", 0.2634, 0, 0.7237], ["Ba", "8j", 0.2296, 0.3194, 0.7489], ["Pt", "2a", 0, 0, 0], ["O", "2d", 0, 0.5, 0.5], ["O", "4g", 0, 0.3308, 0], ["O", "4h", 0, 0.1686, 0.5]], "relaxed_in": "r²SCAN", "starting_structure": "a calculated one from the Alexandria database"}, "values": {"r²SCAN_gap_without_the_coupling_eV": 2.51, "r²SCAN_gap_with_the_coupling_eV": 2.44, "valence_top_at": "near k = (0.39, 1, −0.13)", "conduction_bottom_at": "zone-boundary point k = (0.5, 0.5, 0)", "valence_spin_splitting_meV": 0, "valence_spin_splitting_coefficient_α_eV_Å": 0, "conduction_spin_splitting_meV": 0, "conduction_spin_splitting_coefficient_α_eV_Å": 0}, "ground_state": {"method": "r²SCAN", "program": "dft", "energy_above_hull_meV_per_atom": 86, "magnetic_order": "none"}, "notes_on_the_results": {"notes": ["Without the coupling, neither edge is a threefold level that lies clear of the other bands, so no split-off energy is given."]}, "run_times": {"this_property": ["r²SCAN+SOC single point with band energies (12 atoms, 36 k-points, with a search for the band edges over many further k-points): 18 s on 16 vCPUs (AMD EPYC)."]}}